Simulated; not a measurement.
{"formula": "Cu4HfS4", "space_group": "I-42m", "property": "band gap under pressure", "method": {"name": "r²SCAN, from cells of slightly less and more volume with the shape and atoms relaxed, at 0 K", "program": "dft", "known_error": "In our tests of r²SCAN on nine mostly stiff crystals without moments, the gap's dE/d ln V was on average 1.0 eV from the measured one and its dE/dP 7 meV per GPa, though a soft crystal's error per GPa can be many times that."}, "notes": ["The slopes leave out spin–orbit coupling, which can change them.", "The remaining notes are on the crystal's structure and ground state.", "r²SCAN puts Cu's and Ag's filled d levels too high, so such a compound's gap is typically 0.6 to 1.1 eV too narrow, and can close."], "caution": "Some of these results are doubtful; see the notes after them.", "values": {"gap_slope_with_pressure_meV_per_GPa": null, "gap_slope_with_log_volume_eV": null, "least_direct_gap_slope_with_log_volume_eV": -3.38, "hydrostatic_bulk_modulus_GPa": 80.1}, "structure": {"cell": {"a": 5.525, "c": 10.73}, "sites": [["Cu", "4c", 0, 0.5, 0], ["Cu", "4e", 0, 0, 0.2596], ["Hf", "2a", 0, 0, 0], ["S", "8i", 0.2501, 0.2501, 0.3724]], "relaxed_in": "r²SCAN", "starting_structure": "a calculated one from the Alexandria database"}, "ground_state": {"method": "r²SCAN", "program": "dft", "energy_above_hull_meV_per_atom": 57, "band_gap_eV": 1.97, "band_gap_with_spin_orbit_eV": 1.89, "magnetic_order": "none"}, "notes_on_the_results": {"notes": ["With 2% less and more volume (steps of 0.02 in ln V), and the shape and atoms relaxed, the pressure changes by +1.69 and −1.51 GPa, which is a bulk modulus of 80.1 GPa. Each 1% of volume changes a by 0.32% and c by 0.37%.", "The r²SCAN gap changes by +26 meV when squeezed and by −66 meV when stretched. Those make no single slope, as the bottom of the conduction bands moves to another k-point when squeezed. The squeezed side alone gives a dE/d ln V of −1.29 eV and the stretched side −3.32, and neither counts as a result.", "The least direct gap changes by +69 meV when squeezed and by −66 meV when stretched, so its dE/d ln V is −3.38 eV and its dE/dP is 42.2 meV per GPa."]}, "run_times": {"this_property": ["r²SCAN relaxation in a fixed cell, 5 runs (9 atoms, 245 k-points): from 9 s (1 step) to 19 s (4 steps) on 4 vCPUs (AMD EPYC), summing to 71 s.", "r²SCAN single point with band energies, 3 runs (9 atoms, 75 k-points): from 8 s (bands at 41 k-points) to 8 s (bands at 40 k-points) on 4 vCPUs (AMD EPYC), summing to 24 s.", "Together these used 6.3 vCPU-minutes."]}}